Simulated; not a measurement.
{"formula": "KFeTc2O8", "space_group": "C2/m", "property": "optical response and colour of a metal", "method": {"name": "r²SCAN+U (U = 2.5 eV on Fe)", "program": "dft", "known_error": "In our tests on 21 metals, its reflectance near 633 nm missed the measured one by 4 percentage points in the median, but by 19 to 28 in copper, TiN and AuAl₂, and in an earlier test by 38 in VN."}, "notes": ["The spectrum is that of independent particles, without local fields or spin–orbit coupling. The free electrons' damping isn't calculated, but taken as 0.1 eV. The transitions between bands are smeared by 0.1 eV, and their lifetimes, which would smooth peaks and dips, are left out.", "A reflectance is a flat surface's at normal incidence, and the colour is that of its mirror reflection in daylight. They and ε are means over polarisations. The film is free-standing and has that mean ε, and the sunlight is AM1.5G. The sphere is far smaller than the wavelength, and a value for a range is a mean over photon energy.", "These are the figures of the magnetic order that is given, and can change much with that order. The plasma energy and colour can be far off if the moments are false.", "The lowest plasmon is taken as the first energy at which ε₁ rises through zero with an ε₂ under 2, or under 5 if that zero is sharp. The strongest peak of energy loss can lie far higher.", "The remaining notes are on the crystal's structure and ground state.", "r²SCAN+U can choose the wrong magnetic order, or give one to a crystal that really has none.", "With a U, an order of the d orbitals can distort a crystal far more than it really does."], "caution": "Some of these results are doubtful; see the notes after them.", "values": {"unscreened_plasma_energy_of_free_electrons_eV": 1.21, "least_unscreened_plasma_energy_over_polarisations_eV": 0.4, "polarisation_of_plasmon_and_onset": "in the direction in which the crystal conducts best", "lowest_plasmon_eV": 0.75, "interband_onset_eV": null, "width_of_clear_window_above_plasmon_eV": 0.21, "reflectance_percent": {"450 nm": 13, "550 nm": 11, "633 nm": 9, "650 nm": 9}, "permittivity_at_633_nm": {"ε1": 3.3, "ε2": 0.52}, "interband_ε2": {"0.5 eV": 11, "0.75 eV": 0.66, "1 eV": 1.2, "1.25 eV": 4.3, "1.5 eV": 1.3, "2 eV": 0.45, "3 eV": 0.49, "5 eV": 3.9}, "colour_CIELAB": {"L*": 39, "a*": -2, "b*": -9, "C*": 9}, "sunlight_absorbed_by_an_opaque_piece_percent": 84, "daylight_through_a_10_nm_film_percent": 95, "width_of_hyperbolic_range_eV": 0.11, "absorption_of_a_small_sphere_in_water_um2_per_um3": {"400 to 700 nm": 1.8, "700 to 1350 nm": 6.6}, "mean_interband_ε2_from_800_to_2500_nm": 3.0}, "structure": {"cell": {"a": 9.944, "b": 5.709, "c": 7.012, "beta": 90.12}, "sites": [["K", "2a", 0, 0, 0], ["Fe", "2c", 0, 0, 0.5], ["Tc", "4i", 0.3328, 0, 0.2455], ["O", "4i", 0.1659, 0, 0.3209], ["O", "4i", 0.3362, 0, 0.0004], ["O", "8j", 0.0851, 0.2501, 0.6706]], "relaxed_in": "r²SCAN+U (U = 2.5 eV on Fe)", "starting_structure": "a calculated one from the Alexandria database"}, "ground_state": {"method": "r²SCAN+U", "program": "dft", "energy_above_hull_meV_per_atom": 100, "magnetic_order": "ferromagnetic", "kind_of_order_is_decided_in_this_method": false}, "notes_on_the_results": {"notes": ["The free electrons' plasma energy is 1.21 eV (1.6 along b, 1.3 along a and 0.4 along c). The plasmon is given for light polarised in the direction in which the crystal conducts best. With the transitions between bands, the lowest plasmon lies at 0.75 eV, where that polarisation's ε₁ rises through zero and ε₂, with the free electrons' part, is 0.75.", "Up to 8 eV, the mean ε₂ of the transitions between bands has local peaks of 4.8 at 1.2 eV, 6.6 at 4.4 eV, 7.2 at 5.5 eV and 3.6 at 6.7 eV. For light polarised in the direction in which the crystal conducts best, the ε₂ of the transitions between bands is already over 1 at 0.3 eV, the lowest energy that is looked at, so no onset is given. But it falls under 1 higher up. Counting only energies below 5 eV, it stays there longest from 1.52 eV, and that stretch ends at 3.35 eV. It stays under 1 from the plasmon up to 0.97 eV, which is a clear window of 0.21 eV.", "At 633 nm, depending on the polarisation, the reflectance runs from 7 to 10%, a contrast of 3 points.", "Between 0.5 and 5 eV, a small sphere of it in water absorbs with its most prominent peak at 0.78 eV, where its cross-section for each volume is 39 μm² per μm³ and ε is −3.7 + 0.71i for the polarisation that absorbs most. The sphere's plasmon needs ε₁ near −3.5 and a small ε₂.", "From 0.76 eV to 0.87 eV the crystal is hyperbolic: ε₁ is negative for one polarisation and positive for another, and in both larger in size than ε₂. The loss matters least at 0.82 eV, where ε is −1.9 + 0.30i at 35° from c and 2.3 + 0.32i at 35° from a. Its lower end is set by the positive ε₁, and just beyond it ε is 0.61 + 0.81i at 32° from a. Its upper end is set by the negative ε₁, and just beyond it ε is 0.02 + 0.21i at 37° from c.", "Along the direction that has next to no free electrons, ε₁ is negative near 0.8 eV, just above a strong transition between bands. Local fields would move that resonance up, and its lifetime, which the smearing here gives no far tail, would weaken it. So a contrast, a colour or a hyperbolic range that rests on it is unreliable.", "The remaining notes are on the crystal's structure and ground state.", "The crystal's structure is within 0.1 Å of space group P-3m1.", "The crystal's relaxation began in space group P-3m1 with 12 atoms in the primitive cell, and didn't keep that symmetry.", "The magnetic order is undecided, since the lowest states are too close to rank with confidence.", "The ground state's Fermi level lies about 0.4 eV above a gap of about 0.4 eV, with 1 electron between them for every 12 atoms.", "The crystal comes out as a metal with its U, which suits insulators: a U favours moments, and an order of charges or orbitals that would open a gap can be missed."]}, "run_times": {"this_property": ["r²SCAN+U single point with independent-particle optics (12 atoms, 480 k-points, 240-point k-mesh for the optics, 128 bands, k·p interpolation between the k-points, spin-polarised): 74 s on 16 vCPUs (Intel Xeon)."]}}